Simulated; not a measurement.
{"formula": "NiZn13", "space_group": "C2/m", "property": "relaxed structure and formation energy", "method": {"name": "r²SCAN", "program": "dft", "known_error": "On alloys and other crystals with few anions or none in our tests, it missed measured formation enthalpies by 0.05 eV per atom and volumes by 1.5% on average. Its competing phases and elements may have used any of our builds. Put on one zero, their energies agreed within 0.13 meV per atom in nine of ten, but about one magnetic run in fifty ended in another state."}, "notes": ["A learned potential took the relaxation's first steps, and DFT finished it. No distortion of lower symmetry was looked for, except any that an order of spins or orbitals brings, so the crystal may be unstable against one.", "The hull is built from a list of measured and predicted phases of these elements, in the same method. Most of those were relaxed by a learned potential and then loosely by DFT, which in a few left the potential's cell as it was.", "In our tests the cohesive energies of 22 transition metals missed by 0.4 eV per atom on average, and a compound carries its elements' errors in proportion.", "The states at the Fermi level are averaged over about 0.1 eV.", "A label such as Zn1 counts that element's sites, in the structure's order.", "The formation energy is relative to ferromagnetic fcc Ni and hcp Zn.", "Our list of phases has no other structure of this formula, so none was compared."], "structure": {"cell": {"a": 10.703, "b": 7.286, "c": 5.082, "beta": 101.96}, "sites": [["Ni", "2a", 0, 0, 0], ["Zn", "2c", 0, 0, 0.5], ["Zn", "4i", 0.2191, 0, 0.8617], ["Zn", "4i", 0.3889, 0, 0.5729], ["Zn", "8j", 0.0809, 0.304, 0.828], ["Zn", "8j", 0.1763, 0.1786, 0.3037]], "relaxed_in": "r²SCAN", "before_relaxation": {"source": "a guess, made by putting other elements into another crystal's structure, and relaxing or resizing it with learned potentials", "space_group": "C2/m", "cell": {"a": 10.551, "b": 7.463, "c": 5.04, "beta": 101.22}, "sites": [["Ni", "2a", 0, 0, 0], ["Zn", "2c", 0, 0, 0.5], ["Zn", "4i", 0.2252, 0, 0.8741], ["Zn", "4i", 0.3872, 0, 0.5678], ["Zn", "8j", 0.0777, 0.2943, 0.8156], ["Zn", "8j", 0.1772, 0.1817, 0.3001]]}}, "values": {"formation_energy_eV_per_atom": -0.07, "energy_above_hull_meV_per_atom": 9, "cohesive_energy_eV_per_atom": 1.77, "band_gap_eV": 0.0, "states_at_fermi_level_per_eV_per_atom": 0.19, "unenhanced_sommerfeld_coefficient_mJ_per_K2_per_mol_of_atoms": 0.45, "density_g_per_cm3": 7.78, "volume_Å3_per_atom": 13.85, "magnetic_order": "none", "dimensions_of_bonding": 3, "is_polar": false, "nearest_neighbours_Å": {"Zn–Zn": 2.5, "Ni–Zn": 2.54}, "neighbours": {"Ni": "12 Zn (6 at 2.54, 2 at 2.58 and 4 at 2.59 Å) [icosahedron]", "Zn1": "2 Ni at 2.54 Å and 10 Zn (4 at 2.65, 2 at 2.66 and 4 at 2.80 Å) [icosahedron]", "Zn2": "12 Zn at 2.56 to 3.07 Å and 1 Ni at 2.58 Å", "Zn3": "10 Zn at 2.56 to 2.73 Å", "Zn4": "10 Zn at 2.56 to 2.86 Å and 1 Ni at 2.59 Å", "Zn5": "11 Zn at 2.50 to 3.07 Å and 1 Ni at 2.54 Å"}, "lowest_mixture_of_other_formulas": [{"formula": "Ni3Zn22", "space_group": "C2/m", "share_of_atoms": 0.595, "formation_energy_eV_per_atom": -0.132, "structure_is_from": "the Materials Project"}, {"formula": "Zn", "share_of_atoms": 0.405}], "energy_above_that_mixture_meV_per_atom": 9}, "notes_on_the_results": {"notes": ["The relaxed crystal is itself among the listed phases, one built by analogy with a form of FeZn₁₃.", "No lower state came from starting with parallel or opposed spins."]}, "run_times": {"relaxation_and_ground_state": ["The learned potential PET-OMat, first guess at the structure, which DFT may not use (14 atoms): 11 s on 4 vCPUs (AMD EPYC).", "r²SCAN single point, 4 runs (14 atoms): from 25 s (54 k-points, spin-polarised) to 28 s (192 k-points, light settings) on 4 vCPUs (Intel Xeon), summing to 1.8 min.", "r²SCAN single point, 9 runs: from 13 s (14 atoms, 192 k-points, spin-polarised, light settings) to 41 s (28 atoms, 126 k-points, spin-polarised, light settings) on 16 vCPUs (Intel Xeon), summing to 3.4 min.", "r²SCAN relaxation, 2 runs (14 atoms): 18 s (192 k-points, 8 steps) and 44 s (480 k-points, 5 steps) on 16 vCPUs.", "r²SCAN single point with band energies (14 atoms, 243 k-points, bands at 326 k-points): 31 s on 16 vCPUs (Intel Xeon).", "Together these used 87 vCPU-minutes."]}}